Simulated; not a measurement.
{"step": "2 NH2* → NH3* + NH*", "face": "Mo(110)", "about": "Part of a network of reactions for the thermal atomic layer deposition of Mo on itself. The slab was cut from the crystal at rev-vdW-DF2's lattice (a = 3.149 Å), and is 6.7 Å thick, with its lowest 50% of atoms held. In rev-vdW-DF2's tests of this slab with Cl, CO and an adatom, a finer k-mesh than the energies' moved an energy of adsorption by up to 0.03 eV (1.5%), a wider cell (where the site was the same) by 0.02 eV (0.8%), and more held layers by 0.02 eV (0.9%), where the percentages are of those energies' mean size. ", "method": "Plane-wave PAW DFT in our DFT code. rev-vdW-DF2 made the structures and vibrations, from starts that learned potentials proposed, and r²SCAN+rVV10, optB88-vdW and RPBE are single points on those structures. optB88-vdW is close kin to rev-vdW-DF2, so their agreement shows little, and RPBE has no dispersion, so it binds large fragments too weakly. A star marks what is adsorbed. Each fragment is alone in its cell on a clean face, where a film that grows is crowded and rough. Energies are electronic, with no zero-point energy unless they say so. The slab is Mo64, with its lowest 32 atoms held, in a cell of 1.12 nm² by 22.5 Å, with a dipole correction. Its k-mesh is 2×2 shifted for structures and 3×3 for energies, which are extrapolated from a Gaussian smearing of 0.2 eV. Each energy had a search for lower electronic states. rev-vdW-DF2's also tested for a magnet, and the other methods have spin only where it found one. Wavenumbers are with the slab held still, so by the reduced mass the stretch of a bond to one of its atoms is too low, by up to about half where that atom is much the lighter. Reactants and products are each at their lowest found, and apart, from runs that aren't among those timed here. Atoms count as bonded within 1.22 times the sum of their covalent radii plus 0.1 Å, and hollows of different stacking aren't told apart.", "search": "The learned potential PET-MAD began 18 scans and 40 guesses with the bonds half made, and refined the lowest, which it also tried at 24 other places. Another learned potential climbed from 32 copies of the lowest tops. DFT tried 3 of the lowest paths, and a lower one may exist. Moves between sites and conformers are taken to be faster than the step. One calculator jumped between all these structures, which is the likely cause of any warning on its trajectory's energy.", "known_errors": ["Against 15 barriers of small molecules on Ru, Rh, Ir and NiAl, derived from measurements (three are those of functionals that match molecular beams, one of them RPBE), the mean absolute error was 0.41 eV (46% of the mean size) in rev-vdW-DF2, 0.50 (55%) in r²SCAN+rVV10, 0.35 (39%) in optB88-vdW and 0.16 (18%) in RPBE. On average rev-vdW-DF2 put the 7 from the gas 0.56 eV (77%) too low, the 5 splittings on the surface 0.29 eV (31%) too low and the 3 recombinations 0.28 eV (22%) too high. In rev-vdW-DF2, 29 differences between them of over 0.2 eV (0.87 on average) were 58% off, and 86% had the right sign. So rev-vdW-DF2 missed our pass mark (0.2 eV and 25%, with differences under 50% off and 85% right in sign). RPBE met it. Trends between faces are barely tested. No measured case had a halogen, a precursor or a large ligand, or was on Mo or a silicide.", "A random 162 steps were searched again on PET-MAD alone, about three times as hard and from another seed. In rev-vdW-DF2 its top was over 0.1 eV lower (about 14% of a typical barrier) in 24, and that much higher in 11. Only 10 of the lower ones were converged saddles that lead to the products, and those were at most 0.5 eV lower.", "As a test of the program alone, VASP made r²SCAN+rVV10 single points on the same structures for 1099 steps of smaller fragments without spin. Its barriers differed from our DFT code's by a mean 0.004 eV (0.6% of their mean size), and by at most 0.03."], "outcome": "The top is a saddle that was converged on DFT's forces, with a negative curvature along its mode. DFT relaxations from its two sides gave the structures before and after it. Those could stop at 0.05 eV/Å, so either may be a shelf and no true minimum.", "top_above_the_reactants_eV": {"rev-vdW-DF2": 0.87, "r²SCAN+rVV10": 0.88, "optB88-vdW": 0.91, "RPBE": 0.89, "range": "0.04 eV, 5% of their mean size (0.04 eV without RPBE)"}, "reaction_energy_eV": {"rev-vdW-DF2": -0.09, "r²SCAN+rVV10": -0.12, "optB88-vdW": -0.07, "RPBE": -0.16, "range": "0.09 eV, 82% of their mean size (0.05 eV without RPBE)", "signs": "agree"}, "rates": {"about": "By transition-state theory, at kT/h over the highest in free energy of the top and the two sides, with no tunnelling, diffusion or count of equivalent paths. Where two fragments meet, a constant is per site, and is to be multiplied by both coverages. The adsorbate's atoms vibrate harmonically on a rigid slab, with imaginary modes and those under 50 cm⁻¹ raised to that, which understates the entropy of what is loosely bound.", "°C": [200, 300, 400], "forward": {"rev-vdW-DF2_zero_point_change_to_the_top_eV": -0.16, "rev-vdW-DF2_prefactor_over_the_top_at_300_°C_per_s": "7.1e+12", "log10_rate_constant_per_s": {"rev-vdW-DF2": [5.2, 6.6, 7.5], "r²SCAN+rVV10": [5.2, 6.6, 7.5], "optB88-vdW": [4.8, 6.3, 7.3], "RPBE": [5.0, 6.4, 7.4], "range": [0.4, 0.3, 0.2], "range_without_RPBE": [0.4, 0.3, 0.2]}}, "backward": {"rev-vdW-DF2_zero_point_change_to_the_top_eV": -0.15, "rev-vdW-DF2_prefactor_over_the_top_at_300_°C_per_s": "9.3e+11", "log10_rate_constant_per_s": {"rev-vdW-DF2": [3.4, 4.9, 5.9], "r²SCAN+rVV10": [3.0, 4.6, 5.7], "optB88-vdW": [3.1, 4.7, 5.8], "RPBE": [2.4, 4.0, 5.2], "range": [1.0, 0.9, 0.7], "range_without_RPBE": [0.4, 0.3, 0.2]}}}, "in_rev-vdW-DF2": {"apart": {"NH2*": "N to 2 Mo", "NH3*": "N to 1 Mo", "NH*": "N to 3 Mo"}, "along_the_path": {"before": {"eV_against_the_top_on_the_structures_mesh": -0.1, "parting_N4–H6_Å": 1.05, "forming_N1–H6_Å": 2.01, "bonded": "N to 1 Mo; N to 3 Mo"}, "top": {"eV_against_the_top_on_the_structures_mesh": 0.0, "parting_N4–H6_Å": 1.19, "forming_N1–H6_Å": 1.48, "bonded": "N to 1 Mo; N to 3 Mo"}, "after": {"eV_against_the_top_on_the_structures_mesh": -0.9, "parting_N4–H6_Å": 2.47, "forming_N1–H6_Å": 1.02, "bonded": "N to 1 Mo; N to 3 Mo"}}, "at_the_top": {"bonds_to_the_slab_Å": {"N1–Mo(s)": [2.1], "N4–Mo(s)": [2.19, 2.23, 2.23]}, "own_bonds_Å": {"N1–H2": 1.02, "N1–H3": 1.02, "N4–H5": 1.03, "N4–H6": 1.19}, "bader_charge_e": -0.99, "bader_charges_e": {"N1": -1.18, "H2": 0.35, "H3": 0.35, "N4": -1.35, "H5": 0.36, "H6": 0.47}, "work_function_eV": {"clean": 4.84, "with_it": 4.27}, "d_band_centre_of_the_bonded_atoms_when_clean_eV": -0.21, "largest_move_of_a_slab_atom_Å": 0.22, "wavenumbers_cm-1": "814i 125 203 244 441 448 501 578 627 631 669 892 1134 1435 1497 3268 3363 3455", "structure_Å": "N1 0.00 0.00 2.24; H2 0.28 0.82 2.78; H3 -0.68 -0.54 2.78; N4 2.07 -1.46 1.48; H5 2.58 -1.82 2.31; H6 1.18 -0.83 1.95; Mo(s) -0.36 0.26 0.19; Mo(s) 3.40 -2.40 0.01; Mo(s) 2.47 0.20 0.05; Mo(s) 0.64 -2.39 0.05"}}, "run_times": ["a search for a fragment's poses with the learned potential PET-MAD (67 atoms): 61 s on 16 vCPUs (AMD EPYC).", "a search for a step's saddles with the learned potential PET-MAD (70 atoms): 797 s on 16 vCPUs (AMD EPYC 9755).", "rev-vdW-DF2 search for a saddle and its ends in our DFT code, with the learned potential PET-MAD choosing the steps (70 atoms): 956 s on 16 vCPUs (AMD EPYC 9755).", "rev-vdW-DF2 relaxation of a slab in our DFT code (64 atoms): 29 s on 16 vCPUs (AMD EPYC).", "rev-vdW-DF2 single point on a slab in our DFT code, with a search for lower electronic states, 3 runs (64 to 70 atoms): 19 to 537 s each on 16 vCPUs (AMD EPYC, AMD EPYC 9755).", "r²SCAN+rVV10 single point on a slab in our DFT code, with a search for lower electronic states, 2 runs (64 to 70 atoms): 123 to 216 s each on 16 vCPUs (AMD EPYC, AMD EPYC 9755).", "optB88-vdW single point on a slab in our DFT code, with a search for lower electronic states, 2 runs (64 to 70 atoms): 37 to 107 s each on 16 vCPUs (AMD EPYC, AMD EPYC 9755).", "RPBE single point on a slab in our DFT code, with a search for lower electronic states, 2 runs (64 to 70 atoms): 32 to 79 s each on 16 vCPUs (AMD EPYC, AMD EPYC 9755).", "searches for saddles and their ends with a learned potential, and not DFT (70 atoms): 4 s on one shared H100.", "rev-vdW-DF2 force constants of an adsorbate by finite differences in our DFT code (70 atoms): 797 s on 16 vCPUs (Intel Xeon 6975P-C)."]}